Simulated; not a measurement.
{"formula": "La3CuGeSe7", "space_group": "P6_3", "property": "point defect", "of": {"defect": "interstitial H"}, "method": {"name": "HSE06 supercell at one k-point, with the atoms held where r²SCAN+rVV10 left them after a search in PBEsol, and corrected for its size", "program": "VASP 6.6.1, with our DFT code for the band gap and the permittivities, and pydefect 0.10.1 for the correction", "known_error": "Hydrogen's levels were 0.09 eV from measured ones on average in eight semiconductors."}, "notes": ["Charges from +1 to −1 were calculated, in a supercell of 48 atoms whose images lie 10.7 Å apart. There, at one mean-value k-point, away from Γ, VASP relaxed twelve defect structures with PBEsol, and then, with r²SCAN+rVV10, the best at each charge that the defect held. A relaxation stops, often at its first step in the second functional, once it is predicted to gain under 4 meV more in the first or 8 meV in the second, and that gain is counted. One that runs out of steps may have up to 50 meV left. The size correction (after Kumagai and Oba) uses a static permittivity of 15.0 to 16.9 by axis.", "Only its likeliest places were calculated, so a lower one may have been missed. Only the nearest neighbours are listed, so longer bonds may be left out.", "The remaining notes are on the crystal's structure and ground state.", "r²SCAN+rVV10 puts Cu's and Ag's filled d levels too high, so such a compound's gap is typically 0.6 to 1.1 eV too narrow, and can close."], "caution": "Some of these results are doubtful; see the notes after them.", "structure": {"cell": {"a": 10.718, "c": 6.154}, "sites": [["La", "6c", 0.1306, 0.3562, 0], ["Cu", "2a", 0, 0, 0.0274], ["Ge", "2b", "1/3", "2/3", 0.4147], ["Se", "2b", "1/3", "2/3", 0.7924], ["Se", "6c", 0.0926, 0.2524, 0.5165], ["Se", "6c", 0.1006, 0.5797, 0.2644]], "relaxed_in": "r²SCAN+rVV10", "starting_structure": "a measured one from the Crystallography Open Database"}, "values": {"host_band_gap_eV": 2.15, "stable_charges": null, "transition_levels": [{"charges": "+1/-1", "above_valence_band_eV": null, "below_conduction_band_eV": null}]}, "ground_state": {"method": "r²SCAN+rVV10", "program": "our DFT code", "energy_above_hull_meV_per_atom": 0, "magnetic_order": "none"}, "notes_on_the_results": {"notes": ["VASP then ran HSE06 on two of the defect's structures and on the perfect cell, with the atoms held. Those are the states that were stable in r²SCAN or might become so, and the hybrid hasn't tested any other charge. The valence-band top is the perfect cell's highest level, moved by r²SCAN's step from its k-point to the true top, and the gap of 2.1 eV is HSE06's by our DFT code.", "As the Fermi level rises through the gap, the defect's charge seems to go from +1 to −1. (+1/−1) isn't settled: at a charge of 0, its electron might trap itself in so polar a crystal, and no distortion that would trap it was calculated. Whatever that state's energy, the charges +1 and −1 cross 1.12 eV above the valence-band top and 1.03 eV below the conduction-band bottom, so the donor level is at least that deep. The charge of −1 may not be stable at all, since the state at a charge of 0 may lie lower.", "Counting from the valence-band top, the study from r²SCAN+rVV10's energies, in the same gap, has (+1/−1) unsettled at 1.04 eV.", "At a charge of +1, it has 1 Se at 1.59 Å. At a charge of −1, it has 2 La at 2.20 Å.", "Much of the conduction-band bottom lies on La, whose 4f levels r²SCAN+rVV10 misplaces, so the defect's levels are less sure than usual."]}, "run_times": {"this_property": ["Our DFT code, r²SCAN single point (24 atoms, 36 k-points): 44 s on 4 vCPUs (AMD EPYC).", "Our DFT code, r²SCAN single point (24 atoms, 96 k-points): 24 s on 16 vCPUs (AMD EPYC).", "Our DFT code, r²SCAN single point with band energies, 2 runs (24 atoms, 36 k-points): 26 s (bands at 18 k-points) and 40 s (bands at 38 k-points) on 16 vCPUs (AMD EPYC).", "Our DFT code, HSE06 single point with band energies (24 atoms, 36 k-points, bands at 4 k-points): 9.7 min on 32 vCPUs (AMD EPYC).", "Our DFT code, r²SCAN single point with band energies (24 atoms, 45 k-points, bands at 4 k-points): 46 s on 4 vCPUs (AMD EPYC).", "Our DFT code, r²SCAN DFPT Γ-point phonons, permittivity and Born charges with their ground state (24 atoms, 45 k-points, further k-points of its own for the field's response): 3.2 min on 16 vCPUs (AMD EPYC).", "pydefect, finite-size charge corrections, 23 runs: 2 to 3 s each on 4 vCPUs (AMD EPYC), summing to 51 s.", "Its runs, timed or not, include those on the perfect crystal, and the semilocal search for the defect's structures."]}}